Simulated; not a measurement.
{"formula": "Ca3P2F", "space_group": "C2/c", "property": "elastic stiffness", "method": {"name": "r²SCAN, from the stresses under strains of about 1% with the atoms relaxed, at 0 K", "program": "dft", "known_error": "In our tests of r²SCAN on semiconductors and insulators without moments, the bulk modulus was typically 6% from the measured one (167 crystals), and the shear modulus 4%, mostly too high (57)."}, "notes": ["The constants are the independent ones, in Voigt's notation, with x along a and y in the plane of a and b.", "The first three moduli are a polycrystal's, as Hill's means of Reuss's and Voigt's bounds, and they give the sound speeds and the Debye temperature. The hydrostatic bulk modulus is a single crystal's, in the limit of zero pressure. The minimum conductivity is Cahill's estimate of what vibrations alone would carry in the same solid fully disordered, at high temperature, and isn't the crystal's.", "An elastically stable crystal can still have unstable vibrations.", "The remaining notes are on the crystal's structure and ground state.", "The gap in r²SCAN is typically 20 to 30% too narrow, by our tests."], "values": {"bulk_modulus_GPa": 45.5, "shear_modulus_GPa": 25.0, "young_modulus_GPa": 63.3, "poisson_ratio": 0.27, "elastically_stable": true, "elastic_constants_GPa": {"C11": 80.9, "C12": 33.1, "C13": 23.4, "C22": 68.7, "C23": 22.8, "C33": 106, "C44": 22.1, "C55": 34.2, "C66": 24.1, "C15": -9.2, "C25": -0.5, "C35": -0.6, "C46": -12.2}, "density_g_per_cm3": 2.5, "hydrostatic_bulk_modulus_GPa": 45.0, "bulk_modulus_bounds_GPa": [45.0, 46.0], "shear_modulus_bounds_GPa": [22.1, 27.8], "universal_anisotropy_index": 1.3, "bulk_over_shear_modulus": 1.82, "young_moduli_along_x_y_z_GPa": [61.1, 53.1, 96.1], "linear_compressibilities_along_x_y_z_per_TPa": [7.15, 9.17, 5.89], "longitudinal_sound_speed_km_per_s": 5.61, "transverse_sound_speed_km_per_s": 3.16, "mean_sound_speed_km_per_s": 3.51, "debye_temperature_K": 372, "minimum_lattice_thermal_conductivity_W_per_m_K": 0.84}, "structure": {"cell": {"a": 5.886, "b": 13.598, "c": 13.561, "beta": 100.15}, "sites": [["Ca", "4e", 0, 0.0003, 0.25], ["Ca", "4e", 0, 0.6169, 0.25], ["Ca", "8f", 0.1826, 0.3132, 0.3743], ["Ca", "8f", 0.2417, 0.0844, 0.0149], ["P", "8f", 0.1494, 0.1936, 0.8176], ["P", "8f", 0.2384, 0.107, 0.4253], ["F", "8f", 0.2079, 0.4973, 0.3371]], "relaxed_in": "r²SCAN", "starting_structure": "a calculated one from the Alexandria database"}, "ground_state": {"method": "r²SCAN", "program": "dft", "energy_above_hull_meV_per_atom": 73, "magnetic_order": "none"}, "run_times": {"this_property": ["r²SCAN relaxation in a fixed cell for the elastic constants, 9 runs (24 atoms, 40 k-points): from 18 s (4 steps) to 52 s (5 steps) on 16 vCPUs (Intel Xeon), summing to 5.0 min."]}}